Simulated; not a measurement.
{"formula": "BiPtSbO6", "space_group": "P-31c", "property": "large polarons", "method": {"name": "r²SCAN, by Fröhlich's model and Feynman's solution of it, from the band masses, the Born charges and the vibrations at Γ", "program": "dft", "known_error": "In our tests on six simple semiconductors and halides, the electrons' coupling lay within 20% of the value that follows from measurements in five (listed by Devreese, arXiv:cond-mat/0004497) and was half of it in CuCl (whose measured phonon we took from memory), and holes, edges of d or f bands and compounds of Pb, Bi or Po weren't tested."}, "notes": ["Spin–orbit coupling is left out. Where an edge is made of the levels of Bi or Pt or Sb, other than s levels, it can change that carrier's mass severalfold, and the other values change with the mass.", "Masses are in electron masses, at the polar phonons' energy from each band edge, and α is the Fröhlich coupling. The model leaves out short-range forces, which can trap a carrier whatever its α.", "Here k is in the reciprocal vectors of the cell that is given.", "The remaining notes are on the crystal's structure and ground state.", "In our tests on compounds of Rh, Ir, Pd, Pt or Au with oxygen or a halogen, the gap in r²SCAN was typically 30 to 50% narrower than HSE06's, which may itself be too wide.", "With spin–orbit coupling a gap in r²SCAN is usually too narrow, so it needn't be nearer the real one than the gap without."], "values": {"electron_frohlich_coupling": 2.23, "electron_polaron_binding_meV": 100, "electron_polaron_mass_m_e": 1.5, "hole_frohlich_coupling": 2.91, "hole_polaron_binding_meV": 133, "hole_polaron_mass_m_e": 3.2, "mean_longitudinal_polar_phonon_meV": 44}, "structure": {"cell": {"a": 5.282, "c": 9.945}, "sites": [["Bi", "2b", 0, 0, 0], ["Pt", "2c", "1/3", "2/3", 0.25], ["Sb", "2d", "2/3", "1/3", 0.25], ["O", "12i", 0.0019, 0.3643, 0.6407]], "relaxed_in": "r²SCAN", "starting_structure": "a calculated one from the Alexandria database"}, "ground_state": {"method": "r²SCAN", "program": "dft", "energy_above_hull_meV_per_atom": 7, "magnetic_order": "none"}, "notes_on_the_results": {"notes": ["ε∞ is 5.95 and ε₀ is 20.7, and 1/ε∞ − 1/ε₀, as a mean over directions, is 0.119. The longitudinal polar modes that screen most lie between 17 and 81 meV. One mean stands for them only roughly.", "Electrons, at M: the conductivity mass is 0.83, and α uses ⟨√m⟩² = 0.99. Summed over the polar modes, α is 2.23, and with a mean phonon of 44 meV the length √(ħ/2mω) is 9.4 Å. The polaron is bound by 100 meV, and its mass is 1.5. With the band's anisotropy, the coupling adds to the polaron's mass, to first order, as α = 3.06 would in a round band. By direction and band, the masses run from about 0.36 to 6.1 or more, so one mass stands for them only roughly. The band is no ellipsoid, and by a rough estimate its warping could change the polaron's mass by a tenth to a fifth.", "Holes, at a point near k = (0.65, −0.32, 0.26): the conductivity mass is 1.6, and α uses ⟨√m⟩² = 1.7. Summed over the polar modes, α is 2.91, and with a mean phonon of 44 meV the length √(ħ/2mω) is 7.1 Å. The polaron is bound by 133 meV, and its mass is 3.2. With the band's anisotropy, the coupling adds to the polaron's mass, to first order, as α = 3.32 would in a round band.", "Each band within 0.12 eV of an edge is calculated out to 0.4 Å⁻¹ from it, and interpolated smoothly between the calculated directions. The conductivity mass is from the carriers' mean squared speed in those bands, by Boltzmann's weights. Their kT is set to two fifths of the phonons' energy, so that a parabolic band's current would be carried at that energy.", "For the coupling and the range of masses, a band is taken as a parabola in each direction, which understates α and the polaron's mass where it flattens further out. Where it doesn't reach the phonons' energy, the parabola is fitted where it comes nearest to that, and is rough. In the coupling, a split-off band counts by its Boltzmann factor at 300 K, or is left out if it's over 0.04 eV away and flat in some direction. A polaron's mass is the conductivity mass times the factor that Feynman's whole solution gives for the ellipsoid that best fits its band."]}, "run_times": {"this_property": ["r²SCAN DFPT Γ-point phonons, permittivity and Born charges with their ground state (18 atoms, 75 k-points, further k-points of its own for the field's response): 44 s on 16 vCPUs (Intel Xeon).", "r²SCAN single point with band energies, 2 runs (18 atoms, 48 k-points): 9 s (bands at 98 k-points) and 20 s (bands at 196 k-points) on 16 vCPUs (Intel Xeon).", "r²SCAN single point with band energies (18 atoms, 48 k-points, bands at 1 k-point): 6 s on 4 vCPUs (Intel Xeon).", "Together these used 20 vCPU-minutes."]}}